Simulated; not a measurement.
{"formula": "K2Se2", "space_group": "P-62m", "property": "lattice thermal conductivity", "of": {"temperature_K": 600}, "method": {"name": "the phonons' Boltzmann equation with three-phonon, four-phonon and isotope scattering, and wave-like tunnelling between branches, on forces from r²SCAN+rVV10", "program": "The DFT code, phono3py 4.13 and FourPhonon 1.3, with our own scripts for the force constants", "known_error": "In our tests near 300 K, some in PBEsol, crystals that were too anharmonic for this method or had imaginary modes came out at 0.3 to 4 times the measured value."}, "notes": ["An element's sites are numbered in the order in which the structure lists them.", "Wavevectors q are in the reciprocal axes of the conventional cell."], "caution": "Some of these results are doubtful; see the notes after them.", "structure": {"cell": {"a": 8.842, "c": 5.995}, "sites": [["K", "3f", 0.3146, 0, 0], ["K", "3g", 0.6489, 0, 0.5], ["Se", "2e", 0, 0, 0.2994], ["Se", "4h", "1/3", "2/3", 0.2019]], "relaxed_in": "r²SCAN+rVV10", "starting_structure": "a calculated one from the Materials Project"}, "values": {"conductivity_W_per_m_K": null}, "ground_state": {"method": "r²SCAN+rVV10", "program": "dft", "energy_above_hull_meV_per_atom": 0, "magnetic_order": "none"}, "notes_on_the_results": {"notes": ["The conductivity isn't settled, since in displacements as large as thermal motion's at 600 K the cubic forces are 44.3% of the harmonic ones, and we trust force constants of the lattice at rest only up to 30%. The fitted force constants give no imaginary phonon.", "Its phonons' widths are on average 16.9% of their frequencies, counting none as over 100%, where we trust this perturbation theory only up to 8%. Without four-phonon scattering, whose calculated rates are unsure once they are so high, the mean width would be 9.1%. The solution itself came to 0.51 W/(m K), as a mean over directions. That and the figures below may be far off, and count as no values. In our tests, crystals that were too anharmonic mostly came out at 0.4 to 0.9 times their measured conductivities, but CuI at 4 times. The force constants were fitted to the forces in 90 randomly displaced supercells, with Born charges found by perturbation theory with r²SCAN.", "By direction, the solution came to 0.54 W/(m K) in the plane of a and b, and 0.46 along c.", "The heat capacity is 1.22 MJ/(m³ K). In displacements as large as classical thermal motion's, the cubic forces are 44% of the harmonic ones. The strongest bonds set that figure, which says little of a loosely held atom. Over all the modes, most of which carry little heat, the phonons' widths are on average 16.9% of their frequencies, and would be 9.1% without four-phonon scattering. Four-phonon collisions make 27% of the scattering of those that carry the heat.", "Half of the heat is carried by phonons below 29 cm⁻¹, and nine tenths below 66, in a spectrum that reaches 271 and whose widest gap runs from 176 to 250. Half is carried by free paths of over 8.7 nm, in modes that hold 0.76% of the heat capacity. Half is carried by phonons that are faster than 1.7 km/s, and half by those that live longer than 4.0 ps. These medians follow whichever modes still carry the heat, so more scattering can raise them.", "By frequency, in steps of 10 cm⁻¹ from zero, the shares of the heat are 9, 25, 18, 19, 12, 6, 2, 2, 2 and 1%, with 5% above 100. By branch, counted from the lowest at each wavevector, the first 6 carry 31, 19, 30, 3, 2 and 2%, and the other 30 together 13%.", "These are the 8 modes with the largest shares of the heat on this mesh of 891 wavevectors, each with its number of equivalent wavevectors, its frequency, speed and lifetime, and their joint share: branch 3 at q = (1/9, 0, 0), ×6, 16 cm⁻¹, 3.3 km/s, 24 ps, 9.0%; branch 1 at q = (1/9, 0, 0), ×6, 8 cm⁻¹, 1.7 km/s, 69 ps, 6.6%; branch 2 at q = (1/9, 0, 1/11), ×12, 13 cm⁻¹, 1.8 km/s, 24 ps, 4.7%; branch 3 at q = (1/9, 0, 1/11), ×12, 23 cm⁻¹, 3.2 km/s, 4.1 ps, 2.6%; branch 3 at q = (1/9, 1/9, 0), ×6, 28 cm⁻¹, 3.3 km/s, 8.2 ps, 2.3%; branch 1 at q = (1/9, 1/9, 0), ×6, 14 cm⁻¹, 1.6 km/s, 33 ps, 2.1%; branch 1 at q = (1/9, 0, 1/11), ×12, 13 cm⁻¹, 1.8 km/s, 9.1 ps, 1.9%; branch 3 at q = (1/9, 1/9, 1/11), ×12, 33 cm⁻¹, 3.2 km/s, 3.6 ps, 1.8%. The modes nearest Γ also stand for the longer waves that the mesh misses, so their shares, and those of the lowest frequencies, depend on the mesh. The four-phonon rates are sampled at random, so the lifetime and share of a mode that is scattered mostly that way can be far off.", "It would be 34% higher without four-phonon scattering, the same with one isotope of each element, and the same by relaxation times, which treat every collision as resisting the flow. Tunnelling between modes gives 30% of it, or 0.15 W/(m K), which is left out of the shares of the heat above. Our own correction for the longest sound waves, which phono3py's mesh samples poorly, gives 9% of the conductivity. In grains of 100 nm, whose walls scatter every phonon, it is 0.45 W/(m K), or 88% as much. That includes 0.15 W/(m K) of tunnelling, which was calculated again with the walls' scattering added to the modes' widths. Of the heat in those grains, tunnelling aside, half is carried below 32 cm⁻¹ and nine tenths below 78, and the lowest three branches carry 75%. With tunnelling, the conductivity within such a grain is 0.46 W/(m K) along a, 0.46 along b and 0.43 along c. Tunnelling isn't calculated again for the mean values without four-phonon scattering and with one isotope of each element, but is held at 0.15 W/(m K).", "By the fitted force constants, the lowest optical mode at Γ is 51 cm⁻¹, with 78% of its kinetic energy on Se (52% on Se1 and 26% on Se2) and 22% on K (20% on K1); and the lowest mode of the waves that double the cell, at M, is 38 cm⁻¹, moving the atoms mostly along c, with 76% of its kinetic energy on Se (47% on Se1 and 29% on Se2) and 24% on K (16% on K1). Under 40 cm⁻¹ the fit can be off by tens of cm⁻¹, and can hide a weak instability. A mode can be low because its atoms are heavy, so these shares needn't show which atom is held most loosely.", "At 600 K its phonons are strongly damped. Heat then also shifts their frequencies, which is left out, and can change the value by a third or more.", "A separate calculation of its harmonic spectrum, by frozen waves, found no imaginary mode at its own wavevectors.", "The remaining notes are on the crystal's structure and ground state.", "At its size, the gap in r²SCAN+rVV10 is typically 20 to 40% too narrow, by our tests, and can be under half the real one."]}, "run_times": {"this_property": ["Drawing of randomly displaced supercells: 1 s on 4 vCPUs (AMD EPYC).", "r²SCAN+rVV10 single point, 94 runs: from 8 s (48 atoms, 3 k-points) to 31 s (60 atoms, 2×2×2 k-mesh) on 16 vCPUs (AMD EPYC), summing to 25 min.", "r²SCAN DFPT permittivity and Born charges with their ground state (12 atoms, 45 k-points, 96-point k-mesh for the density and further k-points of its own for the field's response): 75 s on 16 vCPUs (AMD EPYC).", "phono3py and FourPhonon, phonon Boltzmann transport with three-phonon scattering and randomly sampled four-phonon processes, after a fit of force constants to given forces (12 atoms, 891 three-phonon q-points): 2.5 min on 16 vCPUs (AMD EPYC).", "Together these used 7.7 vCPU-hours."]}}